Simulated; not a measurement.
{"formula": "Ba4Zn", "space_group": "Pm-3m", "property": "Bader charges", "method": {"name": "r²SCAN, with Bader's analysis of the density", "program": "our DFT code", "known_error": "In our tests on over 100 crystals, our DFT code's and VASP's mean charges of an element differed by 0.01 e in the median, and by about 0.3 e at most, in perchlorates, where our DFT code's match a calculation with all the electrons."}, "notes": ["Sites are numbered by element in the order of the structure's list, and are given only where an element's atoms differ by 0.05 e or more.", "A Bader charge is not an oxidation state: in a salt it's usually smaller, and in an alloy it also counts how the atoms share the space.", "Our own script averages the atoms' charges, and gives any maximum of the density on a bond between two like atoms of a non-metal or metalloid to those atoms.", "The remaining notes are on the crystal's structure and ground state.", "r²SCAN can give a metal moments that are too large, or that the real one lacks, and can choose the wrong order."], "caution": "Some of these results are doubtful; see the notes after them.", "values": {"mean_charges_e": null}, "structure": {"cell": {"a": 6.675}, "sites": [["Ba", "1a", 0, 0, 0], ["Ba", "3c", 0, 0.5, 0.5], ["Zn", "1b", 0.5, 0.5, 0.5]], "relaxed_in": "r²SCAN", "starting_structure": "a calculated one from the Alexandria database"}, "ground_state": {"method": "r²SCAN", "program": "our DFT code", "energy_above_hull_meV_per_atom": 72, "magnetic_order": "ferromagnetic"}, "notes_on_the_results": {"notes": ["A run for this analysis departs from the ground state's: the energy differs by over 25 meV per atom and a moment differs by 0.50 μB. So one of the two isn't converged, or they are in different states. For that reason its figures, which follow, don't count as the crystal's values.", "Bader charges, in e, as each element's mean: Ba +0.47 and Zn −1.87.", "Where an element's atoms differ, their charges by site are: Ba1 −0.28 and Ba2 +0.72.", "The atoms' regions have mean volumes, in Å³, of: Ba 59.3 and Zn 60.1.", "The remaining notes are on the crystal's structure and ground state.", "Another structure of this formula, one from Alexandria in space group I4/mmm, lies 70 meV per atom below the crystal."]}, "run_times": {"this_property": ["Our DFT code, r²SCAN single point with Bader charges, 2 runs (5 atoms, 500 k-points, spin-polarised): 62 s to 2.0 min each on 4 vCPUs (Intel Xeon)."]}}